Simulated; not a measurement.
{"material": "amorphous SiO₂/largely crystalline HfO₂ with an oxide layer of 50% Hg and 50% Zr", "family": "dipole layers between amorphous silica and largely crystalline hafnia", "design": {"dopant": "Zr", "codopant": "Hg", "share": 50}, "added_cations_1e14_per_cm2": {"Hg": 3.63, "Zr": 3.63}, "method": "Learned potentials made this structure. NEP89 quenched the two films, and PET-MAD relaxed them, and then, with every mass set to 25 u, melted the middle of the stack at 5000 K, held it at 3200 K for 4.5 ps, cooled it to 1400 K in 9 ps and then to 100 K, and relaxed it. r²SCAN at 500 eV (PAW, Γ point, dipole correction) then relaxed it for up to 12 steps, towards 0.12 eV/Å. Atoms tagged 0 stayed where the potentials put them, and those tagged 2 moved as one body. The undoped stacks' and crystalline oxides' values were calculated beforehand in the DFT code, with the same PAW files. A threshold shift is the vacuum step of a blank, which is the same stack with a layer of HfO₂, less this stack's.", "check_against_measurements": "This method missed its check: for six elements, differences between mean shifts were 0.32 V off, where 0.25 was allowed and predicting no change gives 0.44. That supports a large change's direction, and not its size. The other quantities are unchecked. No measured shift was compared for Hg. No measured shift was compared for Zr.", "limits": "There is no silicon channel, gate metal or fixed charge, and the layer was put at the interface by hand. The potentials have no explicit long-range electrostatics. PET-MAD's energies favour large dipoles more than r²SCAN's do, so it probably exaggerates differences between layers. The slab's free faces can set its gap. The melt's height is fixed by an assumed volume for each oxide, which the added thickness mostly repeats.", "note": "This is one small glass. Its step scatters from glass to glass by 0.6 to 1.2 V, depending on the layer, so only the mean of many is a prediction. A state's shares are as the DFT code divides it among the atoms, and another division would give other shares.", "zero_of_the_shifts": "The blank only adds HfO₂ to HfO₂, which should shift nothing, yet its vacuum step lies 0.26 ± 0.05 V from that of the stack with no layer, for an unknown cause. So the zero of these shifts is unsure by about that much, and those from the blank were mostly more negative than the measured ones.", "left_out_of_the_mean_because": "the gap was under 0.2 eV", "r2SCAN": {"vacuum_step_hafnia_less_silica_eV": -1.308, "slab_gap_eV": 0.036, "highest_filled_state_shares": {"O": 0.84, "Si": 0.0, "Hf": 0.04, "Zr": 0.0, "Hg": 0.12}, "lowest_empty_state_shares": {"O": 0.53, "Si": 0.02, "Hf": 0.01, "Zr": 0.01, "Hg": 0.44}, "threshold_shift_V": -0.263, "largest_force_left_eV_per_angstrom": 0.769, "dopants": {"Hg": {"effective_coordination_number": 2.65, "oxygen_bond_angstrom": 2.179, "share_of_its_oxygens_on_Si": 0.64, "share_of_its_oxygens_on_Hf": 0.55}, "Zr": {"effective_coordination_number": 5.23, "oxygen_bond_angstrom": 2.072, "share_of_its_oxygens_on_Si": 0.3, "share_of_its_oxygens_on_Hf": 0.65}}, "Si_O_Si_bridges": 41, "oxygens_on_one_Si": 14, "O_O_bonds": 0}, "structure_from_the_learned_potentials": {"cell_angstrom": [10.5, 10.5, 29.0], "elements": "O Si Si O O Si Si O O Si O O O O O O Si Si O O O O O Si O O O O O Si O O Si Si Si O O O O O Si O Si O O Si O Si O O O O O O Si Si Si O Si O Si O O O O O Si Si Si O O O O O O O Hf O O Hf Hf O Hf O Hf O O Hf O O O Hf O O Hf O Hf O O Hf O O O O Hf O O O Hf Hf O O O Hf O Hf O Hf O O O Hf O Hf O Hf O O O Hf O O Hf O O Hf O Hf O O O Hf O O Zr O O O O Hg Hg O O O Zr O O O Hg Hg O O Zr Zr", "tags": "01110110100100100000110011110000010110001101001101000110001101001101100012212112121121211212222111121122221221122221211121122112121112212211212211111111111111111111", "positions_angstrom": [[3.617, 1.126, 7.334], [7.238, 2.292, 11.062], [5.628, 2.321, 13.784], [7.796, 1.048, 10.116], [2.63, 7.328, 5.508], [9.401, 8.595, 12.154], [2.503, 2.98, 14.262], [6.095, 4.151, 5.745], [8.224, 7.688, 15.029], [1.507, 3.139, 6.13], [9.418, 0.23, 5.962], [3.867, 0.088, 12.185], [2.141, 4.634, 5.892], [0.182, 6.115, 5.954], [6.106, 2.983, 10.122], [10.441, 2.784, 5.798], [6.279, 2.517, 5.935], [1.749, 6.162, 6.284], [7.219, 9.412, 6.813], [8.988, 1.961, 7.884], [2.411, 3.796, 15.724], [6.356, 1.902, 12.381], [2.459, 2.173, 5.234], [8.832, 9.543, 6.914], [7.838, 8.511, 12.578], [3.708, 9.17, 9.946], [9.634, 10.169, 11.834], [0.412, 1.974, 12.256], [9.32, 8.074, 6.518], [2.61, 7.685, 8.603], [4.846, 8.746, 6.275], [6.202, 2.205, 7.534], [6.778, 5.261, 6.735], [5.586, 10.041, 15.389], [9.443, 6.507, 6.89], [8.488, 3.235, 11.43], [9.638, 4.15, 18.108], [1.699, 2.822, 7.725], [9.465, 6.393, 8.521], [7.808, 2.2, 5.483], [0.275, 0.687, 11.331], [5.449, 7.422, 11.204], [3.26, 8.761, 6.051], [1.374, 7.697, 9.77], [5.09, 1.649, 5.218], [9.194, 1.832, 6.26], [3.1, 1.388, 9.779], [3.129, 0.034, 10.746], [9.324, 9.931, 8.413], [0.24, 5.327, 10.668], [3.969, 6.852, 8.917], [2.619, 8.9, 7.529], [6.53, 4.688, 8.235], [1.582, 10.25, 11.14], [7.099, 7.941, 13.883], [3.077, 2.262, 8.362], [6.088, 8.315, 7.181], [6.265, 6.781, 6.69], [10.484, 6.741, 9.872], [1.917, 1.522, 14.708], [3.602, 1.123, 5.704], [1.616, 3.974, 13.321], [8.343, 5.433, 6.391], [1.749, 6.509, 7.891], [7.174, 0.94, 18.39], [10.423, 1.272, 9.864], [5.746, 3.326, 8.612], [9.064, 0.902, 9.103], [4.845, 7.927, 9.846], [5.972, 8.356, 8.813], [3.092, 10.142, 5.201], [4.138, 3.494, 8.462], [6.51, 6.42, 13.71], [0.354, 7.91, 21.776], [0.403, 9.661, 23.73], [1.474, 9.678, 20.141], [1.769, 9.659, 22.256], [1.707, 7.909, 18.103], [6.765, 2.719, 20.204], [7.018, 2.652, 22.274], [0.22, 8.022, 19.504], [5.606, 0.907, 21.786], [8.242, 2.658, 18.678], [4.531, 2.612, 19.068], [9.61, 4.403, 23.366], [9.42, 10.001, 16.061], [8.462, 9.657, 23.796], [0.395, 4.364, 19.692], [4.389, 5.016, 17.928], [8.129, 4.402, 21.987], [4.328, 6.174, 20.131], [7.018, 6.153, 22.274], [3.204, 9.657, 23.79], [8.464, 6.156, 23.796], [1.769, 2.658, 22.253], [8.642, 5.386, 16.285], [5.662, 7.814, 19.631], [6.857, 6.14, 20.059], [9.619, 6.218, 19.678], [7.021, 9.654, 22.269], [1.617, 0.648, 17.792], [4.144, 10.357, 18.965], [5.648, 2.652, 23.746], [5.602, 4.402, 21.788], [1.768, 6.159, 22.255], [2.884, 7.91, 21.972], [9.576, 7.813, 17.576], [8.132, 7.904, 21.982], [9.608, 7.905, 23.366], [5.495, 4.464, 19.547], [9.521, 9.679, 19.443], [5.604, 7.898, 21.787], [8.462, 2.652, 23.799], [9.61, 0.906, 23.364], [5.648, 6.151, 23.746], [10.183, 8.144, 15.424], [0.352, 4.408, 21.774], [5.618, 0.931, 19.664], [4.077, 9.834, 15.976], [7.145, 7.855, 18.218], [0.405, 2.658, 23.731], [7.723, 5.074, 14.55], [9.536, 2.614, 20.133], [4.351, 4.406, 23.368], [5.647, 9.655, 23.737], [2.999, 6.272, 18.618], [1.598, 6.142, 20.167], [2.886, 0.907, 21.97], [1.376, 9.463, 15.486], [4.351, 7.906, 23.368], [7.084, 4.359, 18.247], [6.534, 9.596, 20.188], [0.387, 0.913, 19.59], [2.882, 4.411, 21.972], [0.404, 6.156, 23.732], [8.236, 9.661, 17.722], [0.357, 0.912, 21.774], [4.352, 0.905, 23.366], [0.681, 6.364, 15.57], [1.546, 2.656, 20.067], [8.135, 0.905, 21.979], [8.242, 6.138, 18.234], [3.205, 2.658, 23.782], [3.205, 6.16, 23.787], [10.307, 3.918, 12.07], [4.241, 7.869, 18.177], [5.636, 1.023, 14.745], [1.534, 4.813, 17.998], [9.351, 4.819, 13.566], [3.368, 2.952, 17.39], [2.238, 6.302, 14.146], [6.687, 9.837, 16.502], [4.06, 2.846, 13.727], [9.665, 1.281, 17.908], [0.225, 4.523, 16.364], [5.834, 8.894, 14.245], [10.363, 8.202, 13.408], [6.532, 3.51, 14.446], [4.179, 6.87, 12.687], [2.643, 9.968, 13.784], [9.567, 7.664, 10.85], [10.247, 2.756, 15.7], [2.984, 9.513, 17.634], [0.416, 0.91, 16.133]]}, "structure_after_r2SCAN": {"cell_angstrom": [10.5, 10.5, 29.0], "elements": "O Si Si O O Si Si O O Si O O O O O O Si Si O O O O O Si O O O O O Si O O Si Si Si O O O O O Si O Si O O Si O Si O O O O O O Si Si Si O Si O Si O O O O O Si Si Si O O O O O O O Hf O O Hf Hf O Hf O Hf O O Hf O O O Hf O O Hf O Hf O O Hf O O O O Hf O O O Hf Hf O O O Hf O Hf O Hf O O O Hf O Hf O Hf O O O Hf O O Hf O O Hf O Hf O O O Hf O O Zr O O O O Hg Hg O O O Zr O O O Hg Hg O O Zr Zr", "tags": "01110110100100100000110011110000010110001101001101000110001101001101100012212112121121211212222111121122221221122221211121122112121112212211212211111111111111111111", "positions_angstrom": [[3.617, 1.126, 7.334], [7.384, 2.364, 10.964], [6.058, 2.642, 13.766], [7.92, 1.054, 10.139], [2.63, 7.328, 5.508], [9.478, 8.62, 12.027], [2.987, 3.323, 13.993], [6.095, 4.151, 5.745], [8.452, 8.034, 14.953], [1.507, 3.139, 6.13], [9.418, 0.23, 5.962], [4.176, 0.239, 12.046], [2.141, 4.634, 5.892], [0.182, 6.115, 5.954], [6.13, 2.949, 10.12], [10.441, 2.784, 5.798], [6.279, 2.517, 5.935], [1.749, 6.162, 6.284], [7.219, 9.412, 6.813], [8.988, 1.961, 7.884], [2.953, 4.206, 15.394], [6.774, 2.056, 12.435], [2.459, 2.173, 5.234], [8.832, 9.543, 6.914], [7.926, 8.596, 12.49], [3.758, 9.166, 9.974], [9.788, 10.198, 11.846], [0.479, 2.051, 12.226], [9.32, 8.074, 6.518], [2.61, 7.685, 8.603], [4.846, 8.746, 6.275], [6.202, 2.205, 7.534], [6.778, 5.261, 6.735], [5.861, 10.432, 15.455], [9.443, 6.507, 6.89], [8.628, 3.397, 11.106], [10.248, 4.576, 17.87], [1.699, 2.822, 7.725], [9.465, 6.393, 8.521], [7.808, 2.2, 5.483], [0.412, 0.724, 11.33], [5.431, 7.295, 11.192], [3.26, 8.761, 6.051], [1.389, 7.79, 9.749], [5.09, 1.649, 5.218], [9.194, 1.832, 6.26], [3.128, 1.416, 9.771], [3.272, 0.08, 10.714], [9.324, 9.931, 8.413], [0.411, 5.436, 10.589], [3.969, 6.852, 8.917], [2.619, 8.9, 7.529], [6.53, 4.688, 8.235], [1.758, 10.333, 11.259], [7.24, 8.272, 13.906], [3.077, 2.262, 8.362], [6.088, 8.315, 7.181], [6.265, 6.781, 6.69], [10.52, 6.811, 9.778], [2.446, 1.857, 14.426], [3.602, 1.123, 5.704], [2.037, 4.195, 12.926], [8.343, 5.433, 6.391], [1.749, 6.509, 7.891], [7.937, 1.309, 18.125], [10.542, 1.234, 9.836], [5.746, 3.326, 8.612], [9.153, 0.904, 9.089], [4.85, 7.906, 9.846], [5.972, 8.356, 8.813], [3.092, 10.142, 5.201], [4.138, 3.494, 8.462], [6.598, 6.738, 13.875], [1.102, 8.234, 21.471], [1.15, 9.986, 23.426], [2.251, 10.015, 19.763], [2.516, 9.984, 21.951], [2.281, 8.192, 17.848], [7.425, 3.042, 19.909], [7.765, 2.977, 21.97], [0.851, 8.326, 19.272], [6.354, 1.232, 21.481], [8.933, 3.03, 18.418], [5.24, 2.76, 18.643], [10.357, 4.728, 23.062], [9.83, 10.327, 16.02], [9.209, 9.982, 23.491], [1.077, 4.691, 19.422], [4.984, 5.201, 17.662], [8.876, 4.727, 21.683], [5.002, 6.472, 19.798], [7.765, 6.478, 21.969], [3.952, 9.982, 23.486], [9.211, 6.481, 23.491], [2.516, 2.983, 21.948], [9.242, 5.723, 16.024], [6.228, 8.179, 19.347], [7.516, 6.427, 19.776], [10.282, 6.553, 19.486], [7.768, 9.979, 21.965], [2.242, 0.963, 17.487], [4.991, 10.314, 19.131], [6.395, 2.977, 23.442], [6.35, 4.727, 21.483], [2.515, 6.484, 21.951], [3.631, 8.234, 21.667], [10.123, 8.053, 17.357], [8.88, 8.229, 21.678], [10.355, 8.23, 23.061], [6.158, 4.741, 19.273], [10.241, 10.038, 19.11], [6.351, 8.223, 21.483], [9.21, 2.977, 23.495], [10.357, 1.231, 23.06], [6.396, 6.476, 23.442], [10.482, 8.436, 15.308], [1.1, 4.733, 21.47], [6.365, 1.222, 19.4], [4.367, 10.249, 16.049], [7.661, 8.058, 17.91], [1.152, 2.983, 23.427], [8.1, 5.45, 14.477], [10.218, 2.982, 19.888], [5.098, 4.731, 23.064], [6.395, 9.98, 23.432], [3.638, 6.542, 18.303], [2.295, 6.449, 19.868], [3.634, 1.232, 21.665], [1.541, 9.792, 15.029], [5.098, 8.23, 23.064], [7.694, 4.659, 17.94], [7.465, 9.888, 19.77], [1.063, 1.302, 19.297], [3.63, 4.736, 21.667], [1.151, 6.481, 23.428], [8.632, 9.878, 17.677], [1.104, 1.237, 21.469], [5.1, 1.23, 23.062], [1.171, 6.728, 15.234], [2.262, 2.995, 19.743], [8.882, 1.23, 21.675], [8.866, 6.411, 18.073], [3.953, 2.983, 23.478], [3.953, 6.484, 23.483], [10.381, 3.942, 11.845], [4.824, 8.133, 17.86], [5.913, 1.444, 14.84], [2.163, 5.127, 17.688], [9.579, 5.043, 13.282], [3.978, 3.228, 17.025], [1.712, 6.554, 13.1], [6.985, 10.17, 16.532], [4.554, 3.281, 13.467], [10.445, 1.834, 17.652], [0.837, 4.888, 16.101], [6.07, 9.339, 14.23], [10.523, 8.045, 13.166], [6.983, 3.835, 14.389], [4.552, 6.521, 12.902], [3.016, 10.185, 13.652], [9.545, 7.708, 10.717], [10.842, 3.135, 15.386], [3.54, 9.826, 17.859], [0.896, 1.237, 15.911]]}, "run_times": ["melt and quench of 2 cells with the learned potential PET-MAD, 64 runs (164 atoms): 2,432 to 6,068 s each on 4 vCPUs (AMD EPYC, Intel Xeon).", "r²SCAN relaxation, 117 runs (164 atoms): 139 to 2,108 s each on 16 vCPUs (AMD EPYC, Intel Xeon).", "HSE06 single point, 2 runs (164 atoms): 415 to 482 s each on 16 vCPUs (AMD EPYC)."]}